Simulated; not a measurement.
{"formula": "Zn2CrWO6", "space_group": "P2_1/c", "property": "a calculation that gave no result", "of": {"calculation": "magnetocrystalline anisotropy", "settings": {"functional": "r2SCAN", "self-consistent": false}}, "method": {"name": "magnetocrystalline anisotropy, for the crystal as relaxed in r²SCAN+U (U = 1 eV on Cr and 3 eV on W)", "program": "dft"}, "notes": ["The remaining notes are on the crystal's structure and ground state.", "The gap in r²SCAN+U may be too narrow, but a U on Mo or W can also open a gap in a crystal that is really a metal.", "The magnetic orders were compared without spin–orbit coupling, which is strong on W, and can change which is lowest.", "r²SCAN+U can choose the wrong magnetic order, or give one to a crystal that really has none."], "caution": "The crystal's structure or ground state is in some doubt; see the notes after the results.", "structure": {"cell": {"a": 5.16, "b": 5.197, "c": 9.121, "beta": 123.89}, "sites": [["Zn", "4e", 0.2408, 0.0281, 0.7513], ["Cr", "2a", 0, 0, 0], ["W", "2d", 0.5, 0, 0.5], ["O", "4e", 0.1366, 0.0867, 0.2509], ["O", "4e", 0.239, 0.6724, 0.0611], ["O", "4e", 0.3937, 0.1761, 0.0667]], "relaxed_in": "r²SCAN+U (U = 1 eV on Cr and 3 eV on W)", "starting_structure": "a calculated one from the Alexandria database"}, "ground_state": {"method": "r²SCAN+U", "program": "dft", "energy_above_hull_meV_per_atom": 102, "magnetic_order": "ferromagnetic"}, "notes_on_the_results": {"notes": ["The anisotropy is not settled, since the spins' response to spin–orbit coupling comes out unstable. An unstable response may be the method's fault, or the calculated collinear order may be no minimum.", "The remaining notes are on the crystal's structure and ground state.", "Another structure of this formula, one from the Materials Project in space group P1, lies 10 meV per atom below the crystal.", "The lowest calculated mixture of competing phases rests on the fitted energy of W, with which that metal's compounds are usually off by 0.1 eV for each of its atoms, and seldom by over 0.3. Alloys and other metal-rich compounds of W are left out in r²SCAN+U, and one of them might lower the mixture.", "The gap depends on the magnetic order: on the k-points of the final runs in r²SCAN+U, an order with opposed spins at +3.2 meV per Cr or W atom has a gap about 0.3 eV wider than the given order's."]}, "run_times": {"this_calculation": ["r²SCAN single point with force-theorem magnetic anisotropy, stopped by an error, 3 runs (20 atoms, 60 k-points, spin-polarised): 26 to 72 s each on 16 vCPUs (AMD EPYC), summing to 2.3 min."]}}